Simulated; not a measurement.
{"formula": "CaY2", "space_group": "Cmcm", "property": "orbital make-up of the electronic states", "method": {"name": "r²SCAN, with Löwdin's projections of the states", "program": "our DFT code", "known_error": "In our tests on 61 crystals, our DFT code and VASP agreed within 0.05 eV on a centre and 1 point on a share nine times in ten, but another choice of orbitals often changes a share by 10 to 60% of itself, and typically moves a centre by 0.1 eV, or by 0.3 for an early metal's d and 0.7 for a metal's p."}, "notes": ["Our DFT code projects the states on free atoms' orbitals, made orthogonal by Löwdin's method, and our own script averages over energy, so counts and shares are approximate.", "A shell's centre is the mean energy of the middle 80% of its filled states, over all its element's atoms, and its marks are the means around their 10% and 90% points. Its count includes its share of the bonds, so a formally empty shell has one too.", "Energies are from the Fermi level, and states are counted down to −17 eV. A shell may have gaps between its marks, so its centre is a mean and needn't be a level. Weight in a distant band can pull a mark far out, and the centre too.", "Densities of states are of both spins, and are converged to about 5%, except beside narrow peaks and in dips. Those at the Fermi level are averaged over about 0.1 eV, so beside a steep edge they take in its tail.", "The rest of the states lies in shells that aren't named, such as most elements' outer s, or in no orbital, as between the atoms. Most metals' empty p shells aren't projected on, so their neighbours' counts and shares take in part of that weight.", "The empty d shell of Ca is projected on for the shares, and not for the counts.", "The d shells of Ca and Y are wide enough to take in part of the neighbours' states, so their weight in the filled states and at the Fermi level can be too high.", "The remaining notes are on the crystal's structure and ground state.", "r²SCAN can give a metal moments that are too large, or that the real one lacks, and can choose the wrong order."], "caution": "The crystal's structure or ground state is in some doubt; see the notes after the results.", "values": {"filled_shells": {"Y 4d": {"electrons_per_atom": 2.1, "centre_eV": -0.91, "lower_mark_eV": -1.9, "upper_mark_eV": -0.3}}, "states_at_the_fermi_level_per_eV_per_atom": 0.68, "mean_states_per_eV_per_atom_in_ranges_from_the_fermi_level": {"−1.5 to 0 eV": 1.08, "−0.3 to 0 eV": 0.66, "0 to 0.3 eV": 1.08, "0 to 1.5 eV": 1.42}, "shares_at_the_fermi_level_percent": {"Y 4d": 70, "Ca 3d": 17, "the rest": 13}, "states_at_the_fermi_level_per_eV_per_atom_of_its_element": {"Ca 3d": 0.35, "Y 4d": 0.72}}, "structure": {"cell": {"a": 3.687, "b": 19.538, "c": 6.003}, "sites": [["Ca", "4c", 0, 0.057, 0.25], ["Y", "4c", 0, 0.3803, 0.25], ["Y", "4c", 0, 0.7243, 0.25]], "relaxed_in": "r²SCAN", "starting_structure": "a calculated one from the Alexandria database"}, "ground_state": {"method": "r²SCAN", "program": "our DFT code", "energy_above_hull_meV_per_atom": 65, "magnetic_order": "ferromagnetic", "kind_of_order_is_decided_in_this_method": false}, "notes_on_the_results": {"notes": ["Within 1.5 eV of the Fermi level the density of states, per eV and atom and averaged over about 0.1 eV, is highest (1.79) at +1.25 eV. Within 1.5 eV of the Fermi level it is lowest (0.59) at −0.10 eV.", "The remaining notes are on the crystal's structure and ground state.", "Another structure of this formula, one built by analogy in space group C2/m, lies 12 meV per atom below the crystal.", "The magnetic order is undecided, since the lowest states are too close to rank with confidence."]}, "run_times": {"this_property": ["Our DFT code, r²SCAN single point with density of states, 2 runs (6 atoms, 600 k-points, 3,564-point k-mesh for the density of states, spin-polarised): 5.6 to 5.7 min each on 16 vCPUs (Intel Xeon).", "Of these, the runs added for the analysis of the shells (methods run: r²SCAN) used 89 vCPU-minutes.", "Of these, the runs added for the analysis of the Fermi level (methods run: r²SCAN) used 90 vCPU-minutes.", "A calculation may also rest on runs that weren't added for it."]}}